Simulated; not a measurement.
{"formula": "CrVO4", "space_group": "C2/m", "property": "electric field gradients and quadrupole couplings", "method": {"name": "r²SCAN+U (U = 1 eV on Cr and 1 eV on V)", "program": "dft", "known_error": "In our tests on 74 crystals, none a known magnet or with a U, 83 quadrupole couplings lay typically 10% from the measured ones, but small ones can be far off, and in four salts with nearly degenerate d orbitals Fe's Mössbauer splittings were mostly 1.6 to 3 times too large."}, "notes": ["The gradients are for atoms at rest. Vzz is the tensor's principal value of largest size. A coupling is the size of eQVzz/h, for the isotope's tabulated quadrupole moment Q (Stone, IAEA, INDC(NDS)-0833, 2021). A site's number counts its element's sites in the structure's order.", "The gradients are those of the magnetic state, whose order, uneven filling of the orbitals or slight distortion can give a site a gradient or an asymmetry that the structure's symmetry forbids. Where it makes a site's atoms differ, the largest is given. An NQR line leaves out the hyperfine field of that order, which would split it.", "The remaining notes are on the crystal's structure and ground state.", "A crystal with this formula and space group has been made, but this one began from another, predicted structure, and needn't have the same arrangement of atoms.", "In our tests on oxides, the gap in r²SCAN with a U missed measured ones by 0.5 eV on average, and was about as often too wide as too narrow.", "r²SCAN+U can choose the wrong magnetic order, or give one to a crystal that really has none."], "caution": "Some of these results are doubtful; see the notes after them.", "structure": {"cell": {"a": 11.87, "b": 3.737, "c": 6.426, "beta": 107.59}, "sites": [["Cr", "4i", 0.2058, 0, 0.313], ["V", "4i", 0.1014, 0, 0.7297], ["O", "4i", 0.0488, 0, 0.3473], ["O", "4i", 0.1442, 0, 0.9982], ["O", "4i", 0.2568, 0, 0.643], ["O", "4i", 0.3705, 0, 0.3085]], "relaxed_in": "r²SCAN+U (U = 1 eV on Cr and 1 eV on V)", "starting_structure": "a calculated one from the Open Quantum Materials Database"}, "values": {"sites": {"Cr": {"Vzz_1e21_V_per_m2": 2.14, "asymmetry": 0.74, "isotope": "53Cr", "quadrupole_coupling_size_MHz": 7.77, "highest_NQR_line_MHz": 4.22}, "V": {"Vzz_1e21_V_per_m2": -3.41, "asymmetry": 0.02, "Vzz_axis": "at 60° to its shortest bond (to O)", "isotope": "51V", "quadrupole_coupling_size_MHz": 4.29, "highest_NQR_line_MHz": 0.919}, "O1": {"Vzz_1e21_V_per_m2": -3.74, "asymmetry": 0.41, "isotope": "17O", "quadrupole_coupling_size_MHz": 2.31, "highest_NQR_line_MHz": 0.673}, "O2": {"Vzz_1e21_V_per_m2": 2.37, "asymmetry": 0.57, "isotope": "17O", "quadrupole_coupling_size_MHz": 1.47, "highest_NQR_line_MHz": 0.416}, "O3": {"Vzz_1e21_V_per_m2": -1.84, "asymmetry": 0.67, "isotope": "17O", "quadrupole_coupling_size_MHz": 1.14, "highest_NQR_line_MHz": 0.319}, "O4": {"Vzz_1e21_V_per_m2": -6.39, "asymmetry": 0.91, "isotope": "17O", "quadrupole_coupling_size_MHz": 3.96, "highest_NQR_line_MHz": 1.06}}}, "ground_state": {"method": "r²SCAN+U", "program": "dft", "energy_above_hull_meV_per_atom": 31, "magnetic_order": "ferromagnetic"}, "notes_on_the_results": {"notes": ["By Löwdin's projections, V's d orbitals hold 3.18 electrons, and dxy + dx²−y² − (dxz + dyz)/2 − dz² is −0.09, with z along the axis of Vzz. These counts move charge from anions to cations, so they compare only between sites with like neighbours, and to about 0.03 electron. A positive imbalance makes Vzz more positive, but uneven p orbitals, which aren't counted, often outweigh it.", "Where the asymmetry is near 1, Vzz's sign and axis say little.", "The remaining notes are on the crystal's structure and ground state.", "The crystal lies 31 meV per atom above another structure of this formula, a measured one (COD 1537316) in space group Cmcm."]}, "run_times": {"this_property": ["r²SCAN+U single point with electric field gradients (12 atoms, 288 k-points, spin-polarised): 13 s on 16 vCPUs (AMD EPYC).", "r²SCAN+U single point (12 atoms, 288 k-points, spin-polarised): 29 s on 16 vCPUs (Intel Xeon).", "Together these used 11 vCPU-minutes."]}}